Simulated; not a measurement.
{"formula": "BaRh2O6", "space_group": "P-31m", "property": "magnetic ordering temperature, exchange couplings and magnons", "method": {"name": "r²SCAN linear response, with a classical Monte Carlo", "program": "The DFT code and UppASD 6.0.2", "known_error": "Our tests had too few crystals with such spins to give its error, but a weak ferromagnet's temperature can be over ten times too high."}, "notes": ["These values belong to the calculated collinear order, which may well not be the real one, and another order would have others.", "The spins are turned slightly, with all the electrons free to relax, and the energy is mapped on E = −Σ J e·e over pairs of unit vectors, so a positive J favours parallel spins.", "The response is on a k-mesh of 500 points, with 192 empty bands and a smearing of 0.1 eV.", "The Curie–Weiss temperature is much rougher than an ordering temperature, and can have the wrong sign where couplings compete.", "A coupling's neighbours are the number of such pairs that an atom of its first site has, on average.", "The remaining notes are on the crystal's structure and ground state.", "Without a U, r²SCAN can turn an insulating oxide or halide with moments into a metal.", "r²SCAN can give a metal moments that are too large, or that the real one lacks, and can choose the wrong order."], "caution": "Some of these results are doubtful; see the notes after them.", "values": {"neel_temperature_K": 214, "mean_field_temperature_K": 437, "curie_weiss_temperature_K": -451, "model_keeps_the_order": true, "magnon_bandwidth_meV": 346, "fastest_magnon_speed_km_per_s": 130, "slowest_magnon_speed_km_per_s": 2.6, "mean_spins_with_what_they_induce_μB": {"Rh": 0.65}, "chief_couplings": [{"pair": "Rh–Rh", "distance_Å": 3.02, "neighbours": 3, "spins": "opposed", "J_meV": -34.0}, {"pair": "Rh–Rh", "distance_Å": 5.23, "neighbours": 6, "spins": "parallel", "J_meV": -1.7}, {"pair": "Rh–Rh", "distance_Å": 5.59, "neighbours": 2, "spins": "opposed", "J_meV": 1.9}, {"pair": "Rh–Rh", "distance_Å": 6.04, "neighbours": 3, "spins": "opposed", "J_meV": -7.4}, {"pair": "Rh–Rh", "distance_Å": 6.36, "neighbours": 6, "spins": "parallel", "J_meV": 1.1}]}, "structure": {"cell": {"a": 5.231, "c": 5.592}, "sites": [["Ba", "1a", 0, 0, 0], ["Rh", "2d", "1/3", "2/3", 0.5], ["O", "6k", 0.3961, 0, 0.3056]], "relaxed_in": "r²SCAN", "starting_structure": "a calculated one from the Alexandria database"}, "ground_state": {"method": "r²SCAN", "program": "dft", "energy_above_hull_meV_per_atom": 38, "magnetic_order": "antiferromagnetic"}, "notes_on_the_results": {"notes": ["With all its spins parallel, the crystal lies 42 meV per spin above this order in r²SCAN, which is far less than in the model. So its spins don't follow the model, and none of these values can be relied on.", "An oxide or a halide without a gap is often a false metal, whose couplings can be far from the real crystal's.", "In this calculation it is a metal.", "All of one atom's couplings add up to: Rh +113 meV. In such a sum each counts as positive where it favours this order. The model fades them out between 7 and 14 Å, and each sum is of the faded ones, though the chief couplings are given whole. In the model, parallel spins lie 115 meV per spin above this order, with the structure held.", "In the model this order is stable against every small turn, so no spiral, canting or other order lies lower.", "In one direction its order has next to no stiffness, since its layers or chains are hardly coupled or since couplings cancel, and a lone layer or chain of such spins never quite orders. So the Monte Carlo's figure is only an estimate: the temperature at which the order spreads across the finite sample that was simulated, or across one of its layers. Whether and where the real crystal orders would depend on its anisotropy and on quantum fluctuations, which are left out.", "The magnons are from linear spin-wave theory without anisotropy. The higher magnons would be broadened by the electrons' spin flips.", "Moments this small change their size as they turn, which the model leaves out, so the temperatures may be wrong by a factor of two or more.", "The remaining notes are on the crystal's structure and ground state.", "Against the structure on which the magnetic orders were first compared, the lowest one's relaxation shifts atoms by up to 0.07 Å.", "The ground state leaves out spin–orbit coupling, which is strong on Rh, and can change or remove the moments, and with them the order and any gap."]}, "run_times": {"this_property": ["r²SCAN single point (18 atoms, 75 k-points, spin-polarised, light settings): 11 s on 4 vCPUs (AMD EPYC).", "r²SCAN single point with exchange couplings (18 atoms, 500 k-points, spin-polarised): 55 min on 16 vCPUs (AMD EPYC).", "UppASD, classical Heisenberg Monte Carlo temperature scan with the model's ground state and spin waves (4 spins and 350 couplings per cell, supercells of some thousands of spins): 58 s on 16 vCPUs (Intel Xeon).", "Together these used 15 vCPU-hours."]}}